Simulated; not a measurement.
{"formula": "MnSi3P3", "space_group": "P2_1", "property": "relaxed structure and formation energy", "method": {"name": "r²SCAN", "program": "dft", "known_error": "On magnetic metals in our tests, it missed measured formation enthalpies by 0.08 eV per atom and volumes by 2% on average. Its competing phases and elements may have used any of our builds. Put on one zero, their energies agreed within 0.13 meV per atom in nine of ten, but about one magnetic run in fifty ended in another state."}, "notes": ["A learned potential took the relaxation's first steps, and DFT finished it. No distortion of lower symmetry was looked for, except any that an order of spins or orbitals brings, so the crystal may be unstable against one.", "The hull is built from a list of measured and predicted phases of these elements, in the same method. Most of those were relaxed by a learned potential and then loosely by DFT, which in a few left the potential's cell as it was.", "In our tests the cohesive energies of 22 transition metals missed by 0.4 eV per atom on average, and a compound carries its elements' errors in proportion.", "The states at the Fermi level are averaged over about 0.1 eV.", "A label such as Mn1 counts that element's sites, in the structure's order.", "Our list of phases has no other structure of this formula, so none was compared.", "r²SCAN can give a metal moments that are too large, or that the real one lacks, and can choose the wrong order."], "caution": "Some of these results are doubtful; see the notes after them.", "values": {"formation_energy_eV_per_atom": -0.192, "energy_above_hull_meV_per_atom": 83, "cohesive_energy_eV_per_atom": 4.1, "band_gap_eV": 0.0, "states_at_fermi_level_per_eV_per_atom": 0.21, "unenhanced_sommerfeld_coefficient_mJ_per_K2_per_mol_of_atoms": 0.48, "density_g_per_cm3": 3.36, "volume_Å3_per_atom": 16.41, "magnetic_order": "ferromagnetic", "kind_of_order_is_decided_in_this_method": false, "net_moment_μB_per_formula_unit": 2.0, "dimensions_of_bonding": 3, "is_polar": true, "nearest_neighbours_Å": {"Si–P": 2.24, "Mn–P": 2.28, "Mn–Si": 2.32}, "neighbours": {"Mn1": "3 Si (1 at 2.33, 1 at 2.44 and 1 at 2.50 Å) and 3 P (1 at 2.34, 1 at 2.36 and 1 at 2.37 Å)", "Mn2": "3 P (1 at 2.28, 1 at 2.36 and 1 at 2.38 Å) and 3 Si (1 at 2.32, 1 at 2.35 and 1 at 2.37 Å)", "Si1": "4 P at 2.24 to 2.28 Å [SiP₄ tetrahedron, angles 105 to 117°]", "Si2": "2 P at 2.28 and 2.37 Å and 2 Mn at 2.44 and 2.50 Å [1 more P at 3.33 Å]", "Si3": "3 P (1 at 2.31, 1 at 2.33 and 1 at 2.37 Å) and 1 Mn at 2.32 Å [SiP₃, with angles of 90, 94 and 110°]", "Si4, Si5 and Si6": "3 P at 2.26 to 2.34 Å and 1 Mn at 2.33 to 2.37 Å [SiP₃, with angles of 93 to 106°]", "P1, P2, P3 and P4": "3 Si at 2.24 to 2.37 Å and 1 Mn at 2.28 to 2.37 Å", "P5": "2 Si at 2.26 and 2.27 Å and 2 Mn at 2.36 and 2.38 Å", "P6": "4 Si (2 at 2.28, 1 at 2.34 and 1 at 2.37 Å)"}, "shortest_distances_of_other_pairs_Å": {"Si–Si": 2.97}, "lowest_mixture_of_other_formulas": [{"formula": "MnSiP2", "space_group": "I-42d", "share_of_atoms": 0.571, "formation_energy_eV_per_atom": -0.39, "structure_is_from": "the Materials Project"}, {"formula": "SiP", "space_group": "Cmc2_1", "share_of_atoms": 0.286, "formation_energy_eV_per_atom": -0.182, "structure_is_from": "the Materials Project"}, {"formula": "Si", "share_of_atoms": 0.143}], "energy_above_that_mixture_meV_per_atom": 83}, "structure": {"cell": {"a": 6.053, "b": 5.821, "c": 13.038, "beta": 90.05}, "sites": [["Mn", "2a", 0.0015, 0, 0.1258], ["Mn", "2a", 0.4789, 0.5599, 0.3884], ["Si", "2a", 0.0634, 0.0221, 0.4314], ["Si", "2a", 0.0994, 0.8774, 0.9532], ["Si", "2a", 0.1715, -0.0014, 0.6796], ["Si", "2a", 0.3622, 0.4506, 0.9282], ["Si", "2a", 0.3718, 0.4662, 0.2183], ["Si", "2a", 0.4667, 0.4347, 0.6732], ["P", "2a", 0.0229, 0.6094, 0.1761], ["P", "2a", 0.1184, 0.6346, 0.4264], ["P", "2a", 0.1293, 0.6062, 0.7106], ["P", "2a", 0.3622, 0.0754, 0.1816], ["P", "2a", 0.404, 0.1836, 0.4459], ["P", "2a", 0.4466, 0.0577, 0.9291]], "relaxed_in": "r²SCAN", "before_relaxation": {"source": "a guess, made by putting other elements into another crystal's structure, and relaxing or resizing it with learned potentials", "space_group": "P2_1", "cell": {"a": 6.064, "b": 5.855, "c": 13.121, "beta": 90.08}, "sites": [["Mn", "2a", 0.0027, 0, 0.1263], ["Mn", "2a", 0.478, 0.5587, 0.386], ["Si", "2a", 0.0637, 0.0269, 0.4317], ["Si", "2a", 0.1023, 0.8781, 0.9521], ["Si", "2a", 0.1671, 0.0029, 0.6834], ["Si", "2a", 0.3641, 0.4525, 0.9286], ["Si", "2a", 0.3737, 0.4656, 0.2157], ["Si", "2a", 0.4639, 0.4407, 0.6724], ["P", "2a", 0.0279, 0.609, 0.1739], ["P", "2a", 0.11, 0.6412, 0.4255], ["P", "2a", 0.1284, 0.6125, 0.7082], ["P", "2a", 0.3679, 0.0775, 0.1823], ["P", "2a", 0.4024, 0.1808, 0.4472], ["P", "2a", 0.4456, 0.0614, 0.9299]]}}, "notes_on_the_results": {"notes": ["Through its 3 P, Mn1 shares corners with 9 Si. Through its 3 P, Mn2 shares corners with 2 Mn (Mn–P–Mn 121°) and 7 Si. Through its 2 to 4 P, each Si shares corners with 1 to 5 Mn and 5 to 8 Si (Si–P–Si 90 to 116°).", "The formation energy is relative to antiferromagnetic δ-Mn (lower in r²SCAN than its usual form), diamond Si and black P (measured enthalpies usually start from red P or else from white P, which lies higher).", "The relaxed crystal is itself among the listed phases, one built by analogy with a form of CoSi₃P₃.", "The magnetic order is undecided, since the lowest states are too close to rank with confidence."]}, "run_times": {"relaxation_and_ground_state": ["The learned potential PET-OMat, first guess at the structure, which DFT may not use (28 atoms): 12 s on 4 vCPUs (AMD EPYC).", "r²SCAN single point, 36 runs: from 18 s (28 atoms, 100 k-points, light settings) to 12 min (112 atoms, 56 k-points, spin-polarised) on 16 vCPUs (AMD EPYC), summing to 42 min.", "r²SCAN relaxation, 4 runs (spin-polarised): from 71 s (28 atoms, 100 k-points, 6 steps) to 10 min (112 atoms, 24 k-points, 6 steps) on 16 vCPUs (AMD EPYC), summing to 18 min.", "r²SCAN single point with band energies, 3 runs (28 atoms, 224 k-points, spin-polarised): from 1.9 min (bands at 50 k-points) to 2.1 min (bands at 176 k-points) on 16 vCPUs (AMD EPYC), summing to 5.9 min.", "Together these used 18 vCPU-hours."]}}